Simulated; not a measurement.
{"formula": "Ta14WRu", "space_group": "Cmmm", "property": "orbital make-up of the electronic states", "method": {"name": "r²SCAN, with Löwdin's projections of the states", "program": "our DFT code", "known_error": "In our tests on 61 crystals, our DFT code and VASP agreed within 0.05 eV on a centre and 1 point on a share nine times in ten, but another choice of orbitals often changes a share by 10 to 60% of itself, and typically moves a centre by 0.1 eV, or by 0.3 for an early metal's d and 0.7 for a metal's p."}, "notes": ["Our DFT code projects the states on free atoms' orbitals, made orthogonal by Löwdin's method, and our own script averages over energy, so counts and shares are approximate.", "A shell's centre is the mean energy of the middle 80% of its filled states, over all its element's atoms, and its marks are the means around their 10% and 90% points. Its count includes its share of the bonds, so a formally empty shell has one too.", "Energies are from the Fermi level, and states are counted down to −12 eV, or −17 for Ta 5d and W 5d. A shell may have gaps between its marks, so its centre is a mean and needn't be a level. Weight in a distant band can pull a mark far out, and the centre too.", "Densities of states are of both spins, and are converged to about 5%, except beside narrow peaks and in dips. Those at the Fermi level are averaged over about 0.1 eV, so beside a steep edge they take in its tail.", "The rest of the states lies in shells that aren't named, such as most elements' outer s, or in no orbital, as between the atoms. Most metals' empty p shells aren't projected on, so their neighbours' counts and shares take in part of that weight.", "These states are calculated without spin–orbit coupling, which would split Ta 5d and W 5d."], "values": {"filled_shells": {"Ta 5d": {"electrons_per_atom": 4.0, "centre_eV": -1.87, "lower_mark_eV": -4.0, "upper_mark_eV": -0.4}, "W 5d": {"electrons_per_atom": 5.1, "centre_eV": -2.02, "lower_mark_eV": -4.1, "upper_mark_eV": -0.5}, "Ru 4d": {"electrons_per_atom": 7.2, "centre_eV": -2.83, "lower_mark_eV": -4.3, "upper_mark_eV": -1.2}}, "states_at_the_fermi_level_per_eV_per_atom": 0.93, "mean_states_per_eV_per_atom_in_ranges_from_the_fermi_level": {"−1.5 to 0 eV": 1.32, "−0.3 to 0 eV": 1.13, "0 to 0.3 eV": 0.84, "0 to 1.5 eV": 0.59}, "shares_at_the_fermi_level_percent": {"Ta 5d": 78, "W 5d": 4, "Ru 4d": 2, "the rest": 16}, "states_at_the_fermi_level_per_eV_per_atom_of_its_element": {"Ta 5d": 0.83, "W 5d": 0.58, "Ru 4d": 0.36}}, "structure": {"cell": {"a": 6.528, "b": 9.284, "c": 9.263}, "sites": [["Ta", "2a", 0, 0, 0], ["Ta", "2b", 0.5, 0, 0], ["Ta", "4e", 0.25, 0.25, 0], ["Ta", "4f", 0.25, 0.25, 0.5], ["Ta", "8n", 0, 0.2511, 0.248], ["Ta", "8o", 0.2497, 0, 0.2602], ["W", "2c", 0.5, 0, 0.5], ["Ru", "2d", 0, 0, 0.5]], "relaxed_in": "r²SCAN", "starting_structure": "a calculated one from the Alexandria database"}, "ground_state": {"method": "r²SCAN", "program": "our DFT code", "energy_above_hull_meV_per_atom": 16, "magnetic_order": "none"}, "notes_on_the_results": {"notes": ["Within 1.5 eV of the Fermi level the density of states, per eV and atom and averaged over about 0.1 eV, is highest (1.51) at −0.55 eV. It stays above half of that from −1.98 to +0.38 eV, which reaches beyond those 1.5 eV. Within 1.5 eV of the Fermi level it is lowest (0.35) at +0.80 eV."]}, "run_times": {"this_property": ["Our DFT code, r²SCAN single point with density of states (16 atoms, 196 k-points, 1,008-point k-mesh for the density of states): 54 s on 16 vCPUs (Intel Xeon)."]}}